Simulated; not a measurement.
{"material": "amorphous Ti₀.₆Si₀.₄O₁.₇₁N₀.₁₉ on 4H-SiC", "family": "amorphous insulators on GaN and silicon carbide", "design": {"channel": "4H-SiC", "host": "Ti", "guest": "Si", "share": 0.4, "nitrogen": 0.1}, "what": "one periodic stack of amorphous Ti₀.₆Si₀.₄O₁.₇₁N₀.₁₉ and 4H-SiC(0001), with two interfaces", "formula": "Ti21C120H24N8O70Si134", "method": "Quenched from the melt with the learned potential PET-MAD, and partly relaxed in r²SCAN with the channel's inner planes held. The barriers use this stack's line-up, HSE06 edges for the channel, and dielectric-dependent PBE0 edges for the vibrating glass. The channel is two mirrored halves, whose backs are capped with hydrogen and face each other across a gap.", "check_against_measurements": {"summary": "Barriers for holes were compared with 18 photoemission values from three groups, mostly of simple oxides on GaN. A change of insulator within one group's values was 0.63 eV off, against 1.03 eV for predicting no change, but among the metal oxides alone it was hardly better than predicting no change. Barriers for electrons failed the same check (1.6 eV off, no better than no change), and oxynitrides, the interface's own dipole and the other properties are unchecked.", "properties": {"barrier for holes": {"bar": "missed, with an error in a change of 0.63 eV, where 0.5 was allowed and predicting no change gives 1.03", "least_change_taken_as_resolved": "0.65 eV"}}, "failed": {"barrier for electrons": "an error in a change of 1.63 eV, against a bar of 0.50 and 1.60 for predicting no change"}}, "known_limit": "Against 12 measured cases on GaN and SiC, ten of this method's conduction edges were within about 0.8 eV, as often high as low. MgO's was about 3 eV too low, and that of an oxide of Al and Ti 1.5 eV too high. So a change in the barrier for electrons between insulators was no better than predicting none.", "caveats": ["By our own rule, a cell is partly crystallised if its cations' strongest Bragg peak is over half a perfect crystal's. Glassy ones have 0.15 to 0.4 of it, and some lie between.", "The hybrid's gaps of these glasses can miss those of real films by about 2 eV either way. Silica's is 9.9 eV against a measured 8.9 (Afanas'ev and Stesmans, 2000), and MgO's barriers on GaN are 2.3 eV for holes and 0.1 for electrons, against a measured 1.2 and 2.8 (Supardan and colleagues, 2019)."], "quench_ps": 13.8, "partly_crystallised": false, "strongest_bragg_peak_of_the_cations": 0.222, "barriers_ev": {"electrons": -0.089, "holes": 2.193}, "r2scan_gap_at_one_k_point_ev": 1.754, "largest_force_left_ev_angstrom": 0.099, "structure_from_learned_potential": {"lattice_angstrom": [[9.228, 5.328, 0.0], [-9.228, 5.328, 0.0], [0.0, 0.0, 46.141]], "sites_fractional": [["Si", 0.9966, 0.4977, 0.5937], ["Si", 0.1638, 0.8275, 0.5941], ["Si", 0.0017, 0.9967, 0.594], ["Si", 0.159, 0.3255, 0.5949], ["Si", 0.3289, 0.6626, 0.5941], ["Si", 0.3356, 0.1687, 0.5954], ["Si", 0.499, 0.4954, 0.5931], ["Si", 0.6584, 0.8232, 0.5945], ["Si", 0.5014, 0.0021, 0.5939], ["Si", 0.6683, 0.3256, 0.5929], ["Si", 0.8287, 0.6593, 0.5932], ["Si", 0.8298, 0.1618, 0.5937], ["C", 0.1645, 0.662, 0.5799], ["C", 0.3317, 0.9991, 0.5816], ["C", 0.1673, 0.1645, 0.5806], ["C", 0.3292, 0.4947, 0.5811], ["C", 0.4961, 0.831, 0.5808], ["C", 0.5025, 0.3306, 0.5804], ["C", 0.6641, 0.6626, 0.5796], ["C", 0.8303, 0.994, 0.5818], ["C", 0.6673, 0.1626, 0.5787], ["C", 0.8309, 0.4948, 0.5794], ["C", 0.9972, 0.829, 0.5807], ["C", 0.996, 0.3296, 0.5806], ["Si", 0.1664, 0.6658, 0.5393], ["Si", 0.3329, 0.0001, 0.54], ["Si", 0.1672, 0.1665, 0.5397], ["Si", 0.3321, 0.4989, 0.5398], ["Si", 0.4991, 0.833, 0.5397], ["Si", 0.5005, 0.3328, 0.5394], ["Si", 0.6663, 0.6662, 0.5392], ["Si", 0.8325, 0.9988, 0.5399], ["Si", 0.6671, 0.1662, 0.5387], ["Si", 0.8328, 0.4989, 0.539], ["Si", 0.9995, 0.8328, 0.5396], ["Si", 0.9992, 0.3328, 0.5396], ["C", 0.1667, 0.5, 0.5258], ["C", 0.3333, 0.8333, 0.5258], ["C", 0.1667, 1.0, 0.5258], ["C", 0.3333, 0.3333, 0.5258], ["C", 0.5, 0.6667, 0.5258], ["C", 0.5, 0.1667, 0.5258], ["C", 0.6667, 0.5, 0.5258], ["C", 0.8333, 0.8333, 0.5258], ["C", 0.6667, 1.0, 0.5258], ["C", 0.8333, 0.3333, 0.5258], ["C", 0.0, 0.6667, 0.5258], ["C", 0.0, 0.1667, 0.5258], ["Si", 0.1667, 0.5, 0.4848], ["Si", 0.3333, 0.8333, 0.4848], ["Si", 0.1667, 1.0, 0.4848], ["Si", 0.3333, 0.3333, 0.4848], ["Si", 0.5, 0.6667, 0.4848], ["Si", 0.5, 0.1667, 0.4848], ["Si", 0.6667, 0.5, 0.4848], ["Si", 0.8333, 0.8333, 0.4848], ["Si", 0.6667, 1.0, 0.4848], ["Si", 0.8333, 0.3333, 0.4848], ["Si", 0.0, 0.6667, 0.4848], ["Si", 0.0, 0.1667, 0.4848], ["C", 0.1667, 0.6667, 0.4711], ["C", 0.3333, 0.0, 0.4711], ["C", 0.1667, 0.1667, 0.4711], ["C", 0.3333, 0.5, 0.4711], ["C", 0.5, 0.8333, 0.4711], ["C", 0.5, 0.3333, 0.4711], ["C", 0.6667, 0.6667, 0.4711], ["C", 0.8333, 0.0, 0.4711], ["C", 0.6667, 0.1667, 0.4711], ["C", 0.8333, 0.5, 0.4711], ["C", 0.0, 0.8333, 0.4711], ["C", 0.0, 0.3333, 0.4711], ["Si", 0.1667, 0.6667, 0.4302], ["Si", 0.3333, 0.0, 0.4302], ["Si", 0.1667, 0.1667, 0.4302], ["Si", 0.3333, 0.5, 0.4302], ["Si", 0.5, 0.8333, 0.4302], ["Si", 0.5, 0.3333, 0.4302], ["Si", 0.6667, 0.6667, 0.4302], ["Si", 0.8333, 0.0, 0.4302], ["Si", 0.6667, 0.1667, 0.4302], ["Si", 0.8333, 0.5, 0.4302], ["Si", 0.0, 0.8333, 0.4302], ["Si", 0.0, 0.3333, 0.4302], ["C", 1.0, 0.5, 0.4167], ["C", 0.1667, 0.8333, 0.4167], ["C", 0.0, 0.0, 0.4167], ["C", 0.1667, 0.3333, 0.4167], ["C", 0.3333, 0.6667, 0.4167], ["C", 0.3333, 0.1667, 0.4167], ["C", 0.5, 0.5, 0.4167], ["C", 0.6667, 0.8333, 0.4167], ["C", 0.5, 1.0, 0.4167], ["C", 0.6667, 0.3333, 0.4167], ["C", 0.8333, 0.6667, 0.4167], ["C", 0.8333, 0.1667, 0.4167], ["Si", 1.0, 0.5, 0.3757], ["Si", 0.1667, 0.8333, 0.3757], ["Si", 0.0, 0.0, 0.3757], ["Si", 0.1667, 0.3333, 0.3757], ["Si", 0.3333, 0.6667, 0.3757], ["Si", 0.3333, 0.1667, 0.3757], ["Si", 0.5, 0.5, 0.3757], ["Si", 0.6667, 0.8333, 0.3757], ["Si", 0.5, 1.0, 0.3757], ["Si", 0.6667, 0.3333, 0.3757], ["Si", 0.8333, 0.6667, 0.3757], ["Si", 0.8333, 0.1667, 0.3757], ["C", 0.1667, 0.6667, 0.362], ["C", 0.3333, 0.0, 0.362], ["C", 0.1667, 0.1667, 0.362], ["C", 0.3333, 0.5, 0.362], ["C", 0.5, 0.8333, 0.362], ["C", 0.5, 0.3333, 0.362], ["C", 0.6667, 0.6667, 0.362], ["C", 0.8333, 0.0, 0.362], ["C", 0.6667, 0.1667, 0.362], ["C", 0.8333, 0.5, 0.362], ["C", 0.0, 0.8333, 0.362], ["C", 0.0, 0.3333, 0.362], ["H", 0.1667, 0.6667, 0.3388], ["H", 0.3333, 0.0, 0.3388], ["H", 0.1667, 0.1667, 0.3388], ["H", 0.3333, 0.5, 0.3388], ["H", 0.5, 0.8333, 0.3388], ["H", 0.5, 0.3333, 0.3388], ["H", 0.6667, 0.6667, 0.3388], ["H", 0.8333, 0.0, 0.3388], ["H", 0.6667, 0.1667, 0.3388], ["H", 0.8333, 0.5, 0.3388], ["H", 0.0, 0.8333, 0.3388], ["H", 0.0, 0.3333, 0.3388], ["Si", 0.999, 0.5047, 0.9976], ["Si", 0.1633, 0.8363, 0.0001], ["Si", 0.0051, 0.0183, 0.9976], ["Si", 0.168, 0.3399, 0.0014], ["Si", 0.3354, 0.673, 0.0018], ["Si", 0.3346, 0.1719, 0.9996], ["Si", 0.4942, 0.5017, 0.0019], ["Si", 0.6685, 0.8412, 0.9989], ["Si", 0.4987, 0.0049, 0.0004], ["Si", 0.6647, 0.3446, 0.9993], ["Si", 0.8337, 0.6723, 0.9998], ["Si", 0.8271, 0.1721, 0.0002], ["C", 0.1651, 0.6698, 0.0131], ["C", 0.3308, 0.0026, 0.0129], ["C", 0.1697, 0.1734, 0.0139], ["C", 0.3321, 0.5053, 0.0155], ["C", 0.5015, 0.8393, 0.0141], ["C", 0.4976, 0.3374, 0.0143], ["C", 0.6654, 0.6703, 0.0124], ["C", 0.8355, 0.0078, 0.013], ["C", 0.6626, 0.1744, 0.0138], ["C", 0.8354, 0.5064, 0.0133], ["C", 0.9988, 0.8433, 0.0121], ["C", 0.9979, 0.338, 0.0127], ["Si", 0.1658, 0.6667, 0.0543], ["Si", 0.3329, 0.0003, 0.0543], ["Si", 0.1669, 0.1673, 0.0546], ["Si", 0.3331, 0.5005, 0.0555], ["Si", 0.5007, 0.8346, 0.0547], ["Si", 0.4995, 0.3336, 0.0548], ["Si", 0.6667, 0.6675, 0.0542], ["Si", 0.8342, 0.0014, 0.0541], ["Si", 0.666, 0.1682, 0.0545], ["Si", 0.8341, 0.5008, 0.0542], ["Si", 0.9996, 0.8356, 0.0539], ["Si", 0.9992, 0.3343, 0.0542], ["C", 0.1667, 0.5, 0.0681], ["C", 0.3333, 0.8333, 0.0681], ["C", 0.1667, 1.0, 0.0681], ["C", 0.3333, 0.3333, 0.0681], ["C", 0.5, 0.6667, 0.0681], ["C", 0.5, 0.1667, 0.0681], ["C", 0.6667, 0.5, 0.0681], ["C", 0.8333, 0.8333, 0.0681], ["C", 0.6667, 1.0, 0.0681], ["C", 0.8333, 0.3333, 0.0681], ["C", 0.0, 0.6667, 0.0681], ["C", 0.0, 0.1667, 0.0681], ["Si", 0.1667, 0.5, 0.1091], ["Si", 0.3333, 0.8333, 0.1091], ["Si", 0.1667, 1.0, 0.1091], ["Si", 0.3333, 0.3333, 0.1091], ["Si", 0.5, 0.6667, 0.1091], ["Si", 0.5, 0.1667, 0.1091], ["Si", 0.6667, 0.5, 0.1091], ["Si", 0.8333, 0.8333, 0.1091], ["Si", 0.6667, 1.0, 0.1091], ["Si", 0.8333, 0.3333, 0.1091], ["Si", 0.0, 0.6667, 0.1091], ["Si", 0.0, 0.1667, 0.1091], ["C", 0.1667, 0.6667, 0.1228], ["C", 0.3333, 0.0, 0.1228], ["C", 0.1667, 0.1667, 0.1228], ["C", 0.3333, 0.5, 0.1228], ["C", 0.5, 0.8333, 0.1228], ["C", 0.5, 0.3333, 0.1228], ["C", 0.6667, 0.6667, 0.1228], ["C", 0.8333, 0.0, 0.1228], ["C", 0.6667, 0.1667, 0.1228], ["C", 0.8333, 0.5, 0.1228], ["C", 0.0, 0.8333, 0.1228], ["C", 0.0, 0.3333, 0.1228], ["Si", 0.1667, 0.6667, 0.1637], ["Si", 0.3333, 0.0, 0.1637], ["Si", 0.1667, 0.1667, 0.1637], ["Si", 0.3333, 0.5, 0.1637], ["Si", 0.5, 0.8333, 0.1637], ["Si", 0.5, 0.3333, 0.1637], ["Si", 0.6667, 0.6667, 0.1637], ["Si", 0.8333, 0.0, 0.1637], ["Si", 0.6667, 0.1667, 0.1637], ["Si", 0.8333, 0.5, 0.1637], ["Si", 0.0, 0.8333, 0.1637], ["Si", 0.0, 0.3333, 0.1637], ["C", 1.0, 0.5, 0.1772], ["C", 0.1667, 0.8333, 0.1772], ["C", 0.0, 0.0, 0.1772], ["C", 0.1667, 0.3333, 0.1772], ["C", 0.3333, 0.6667, 0.1772], ["C", 0.3333, 0.1667, 0.1772], ["C", 0.5, 0.5, 0.1772], ["C", 0.6667, 0.8333, 0.1772], ["C", 0.5, 1.0, 0.1772], ["C", 0.6667, 0.3333, 0.1772], ["C", 0.8333, 0.6667, 0.1772], ["C", 0.8333, 0.1667, 0.1772], ["Si", 1.0, 0.5, 0.2183], ["Si", 0.1667, 0.8333, 0.2183], ["Si", 0.0, 0.0, 0.2183], ["Si", 0.1667, 0.3333, 0.2183], ["Si", 0.3333, 0.6667, 0.2183], ["Si", 0.3333, 0.1667, 0.2183], ["Si", 0.5, 0.5, 0.2183], ["Si", 0.6667, 0.8333, 0.2183], ["Si", 0.5, 1.0, 0.2183], ["Si", 0.6667, 0.3333, 0.2183], ["Si", 0.8333, 0.6667, 0.2183], ["Si", 0.8333, 0.1667, 0.2183], ["C", 0.1667, 0.6667, 0.2319], ["C", 0.3333, 0.0, 0.2319], ["C", 0.1667, 0.1667, 0.2319], ["C", 0.3333, 0.5, 0.2319], ["C", 0.5, 0.8333, 0.2319], ["C", 0.5, 0.3333, 0.2319], ["C", 0.6667, 0.6667, 0.2319], ["C", 0.8333, 0.0, 0.2319], ["C", 0.6667, 0.1667, 0.2319], ["C", 0.8333, 0.5, 0.2319], ["C", 0.0, 0.8333, 0.2319], ["C", 0.0, 0.3333, 0.2319], ["H", 0.1667, 0.6667, 0.2551], ["H", 0.3333, 0.0, 0.2551], ["H", 0.1667, 0.1667, 0.2551], ["H", 0.3333, 0.5, 0.2551], ["H", 0.5, 0.8333, 0.2551], ["H", 0.5, 0.3333, 0.2551], ["H", 0.6667, 0.6667, 0.2551], ["H", 0.8333, 0.0, 0.2551], ["H", 0.6667, 0.1667, 0.2551], ["H", 0.8333, 0.5, 0.2551], ["H", 0.0, 0.8333, 0.2551], ["H", 0.0, 0.3333, 0.2551], ["O", 0.8184, 0.1549, 0.6305], ["N", 0.6824, 0.2869, 0.734], ["O", 0.7037, 0.3636, 0.7966], ["O", 0.1519, 0.5293, 0.6792], ["O", 0.8361, 0.6677, 0.9636], ["N", 0.1865, 0.3559, 0.9643], ["Ti", 0.0035, 0.1382, 0.6534], ["Ti", 0.6506, 0.5206, 0.9383], ["O", 0.8378, 0.9853, 0.6719], ["Ti", 0.8181, 0.502, 0.6533], ["O", 0.6442, 0.4509, 0.6709], ["N", 0.6747, 0.8666, 0.9628], ["Si", 0.6487, 0.0066, 0.9496], ["O", 0.5293, 0.739, 0.6847], ["N", 0.991, 0.509, 0.9589], ["N", 0.331, 0.277, 0.7271], ["O", 0.7232, 0.7584, 0.8744], ["Si", 0.3302, 0.5147, 0.9515], ["O", 0.406, 0.9971, 0.7305], ["Ti", 0.4741, 0.2091, 0.7348], ["O", 0.3569, 0.199, 0.6304], ["O", 0.7116, 0.4362, 0.8519], ["O", 0.0745, 0.9311, 0.8693], ["Si", 0.1123, 0.2097, 0.9405], ["O", 0.398, 0.1396, 0.7714], ["Ti", 0.6867, 0.9305, 0.6936], ["O", 0.9684, 0.5117, 0.8784], ["O", 0.165, 0.996, 0.7081], ["O", 0.6237, 0.7866, 0.6292], ["O", 0.9031, 0.8964, 0.9168], ["Si", 0.0119, 0.6822, 0.7476], ["O", 0.0334, 0.066, 0.9624], ["O", 0.8355, 0.8991, 0.7891], ["O", 0.1257, 0.8287, 0.7656], ["O", 0.0029, 0.2386, 0.9206], ["O", 0.1976, 0.6333, 0.8378], ["N", 0.247, 0.2509, 0.9144], ["O", 0.1172, 0.6596, 0.7253], ["O", 0.588, 0.5675, 0.7215], ["O", 0.7406, 0.8519, 0.732], ["Ti", 0.9087, 0.7971, 0.8886], ["Si", 0.1193, 0.5158, 0.7134], ["O", 0.7689, 0.2885, 0.9091], ["O", 0.6546, 0.3757, 0.9651], ["O", 0.6822, 0.3071, 0.6291], ["Ti", 0.899, 0.3141, 0.937], ["O", 0.8129, 0.6319, 0.6279], ["Si", 0.5716, 0.6841, 0.8554], ["O", 0.966, 0.6282, 0.675], ["O", 0.4439, 0.5237, 0.8669], ["O", 0.1248, 0.395, 0.8635], ["O", 0.3853, 0.4478, 0.6759], ["O", 0.3252, 0.6557, 0.6304], ["Si", 0.2031, 0.9152, 0.8857], ["Ti", 0.3193, 0.984, 0.694], ["O", 0.1247, 0.2982, 0.6297], ["Ti", 0.461, 0.3368, 0.6598], ["Ti", 0.8557, 0.0325, 0.7577], ["O", 0.3222, 0.0397, 0.9063], ["Si", 0.7554, 0.7288, 0.8003], ["O", 0.8462, 0.6524, 0.8143], ["O", 0.9575, 0.375, 0.7208], ["O", 0.0897, 0.7757, 0.9059], ["O", 0.1097, 0.1899, 0.6869], ["O", 0.9884, 0.5064, 0.6291], ["O", 0.8846, 0.7036, 0.7326], ["Si", 0.8011, 0.4822, 0.8213], ["O", 0.2826, 0.8252, 0.6765], ["Ti", 0.3566, 0.8064, 0.8366], ["O", 0.343, 0.1731, 0.9642], ["Ti", 0.3922, 0.4682, 0.7159], ["O", 0.6815, 0.6379, 0.7712], ["N", 0.7973, 0.1686, 0.9634], ["O", 0.5068, 0.0036, 0.9649], ["O", 0.1565, 0.8068, 0.6285], ["O", 0.8229, 0.5978, 0.9115], ["Si", 0.6752, 0.1523, 0.6485], ["O", 0.4953, 0.4941, 0.6286], ["O", 0.5652, 0.3662, 0.9113], ["O", 0.14, 0.8166, 0.9648], ["O", 0.4718, 0.497, 0.9654], ["O", 0.7802, 0.2861, 0.6752], ["Ti", 0.4741, 0.6452, 0.6511], ["O", 0.4424, 0.1797, 0.6863], ["Ti", 0.8071, 0.3406, 0.7678], ["Ti", 0.321, 0.9451, 0.7691], ["O", 0.9372, 0.4501, 0.8253], ["O", 0.3832, 0.8827, 0.7991], ["O", 0.9397, 0.5351, 0.7669], ["O", 0.6113, 0.0302, 0.6754], ["O", 0.3008, 0.8975, 0.8612], ["Ti", 0.2739, 0.412, 0.887], ["O", 0.5931, 0.6332, 0.923], ["O", 0.5303, 0.0363, 0.6283], ["O", 0.0345, 0.1024, 0.7423], ["O", 0.3034, 0.5303, 0.9174], ["N", 0.6481, 0.9717, 0.9142], ["Ti", 0.0029, 0.6774, 0.9423], ["O", 0.7771, 0.0988, 0.7201], ["O", 0.4988, 0.7866, 0.8535], ["O", 0.2501, 0.5044, 0.7291], ["O", 0.622, 0.6814, 0.8225], ["Si", 0.1568, 0.1415, 0.7169], ["Ti", 0.7, 0.8404, 0.9217], ["Ti", 0.7728, 0.4317, 0.8884], ["O", 0.0139, 0.0094, 0.6295], ["Si", 0.0567, 0.4933, 0.8514], ["O", 0.3401, 0.657, 0.9664], ["Ti", 0.1352, 0.6672, 0.6568], ["Si", 0.7278, 0.6924, 0.7383], ["O", 0.8409, 0.1823, 0.7736], ["Ti", 0.389, 0.2067, 0.9255], ["Si", 0.7917, 0.2559, 0.7103]]}, "structure_after_r2scan": {"lattice_angstrom": [[9.228, 5.328, 0.0], [-9.228, 5.328, 0.0], [0.0, 0.0, 46.141]], "sites_fractional": [["Si", 0.9976, 0.496, 0.5934], ["Si", 0.1651, 0.8262, 0.5944], ["Si", 0.0025, 0.9952, 0.5937], ["Si", 0.1597, 0.3239, 0.5948], ["Si", 0.3301, 0.6611, 0.5939], ["Si", 0.3361, 0.1671, 0.5954], ["Si", 0.5001, 0.4944, 0.5932], ["Si", 0.6592, 0.8223, 0.5943], ["Si", 0.5022, 0.0012, 0.594], ["Si", 0.6694, 0.3244, 0.593], ["Si", 0.8297, 0.6581, 0.5934], ["Si", 0.8308, 0.1602, 0.5936], ["C", 0.1656, 0.661, 0.5799], ["C", 0.3323, 0.9977, 0.5818], ["C", 0.168, 0.1632, 0.5805], ["C", 0.3303, 0.4933, 0.5812], ["C", 0.4969, 0.8304, 0.5809], ["C", 0.5033, 0.3296, 0.5806], ["C", 0.6653, 0.6617, 0.5798], ["C", 0.8312, 0.9927, 0.5818], ["C", 0.668, 0.1614, 0.5788], ["C", 0.8317, 0.4939, 0.5795], ["C", 0.9983, 0.8274, 0.5809], ["C", 0.9968, 0.3283, 0.5806], ["Si", 0.1666, 0.6656, 0.5393], ["Si", 0.3329, 0.9997, 0.5401], ["Si", 0.1673, 0.1662, 0.5397], ["Si", 0.3322, 0.4985, 0.5398], ["Si", 0.4992, 0.8329, 0.5397], ["Si", 0.5008, 0.3327, 0.5395], ["Si", 0.6665, 0.6659, 0.5392], ["Si", 0.8325, 0.9984, 0.5399], ["Si", 0.6672, 0.1661, 0.5387], ["Si", 0.8328, 0.4987, 0.5391], ["Si", 0.9997, 0.8324, 0.5397], ["Si", 0.9993, 0.3325, 0.5395], ["C", 0.1667, 0.5, 0.5258], ["C", 0.3333, 0.8333, 0.5258], ["C", 0.1667, 1.0, 0.5258], ["C", 0.3333, 0.3333, 0.5258], ["C", 0.5, 0.6667, 0.5258], ["C", 0.5, 0.1667, 0.5258], ["C", 0.6667, 0.5, 0.5258], ["C", 0.8333, 0.8333, 0.5258], ["C", 0.6667, 1.0, 0.5258], ["C", 0.8333, 0.3333, 0.5258], ["C", 0.0, 0.6667, 0.5258], ["C", 0.0, 0.1667, 0.5258], ["Si", 0.1667, 0.5, 0.4848], ["Si", 0.3333, 0.8333, 0.4848], ["Si", 0.1667, 1.0, 0.4848], ["Si", 0.3333, 0.3333, 0.4848], ["Si", 0.5, 0.6667, 0.4848], ["Si", 0.5, 0.1667, 0.4848], ["Si", 0.6667, 0.5, 0.4848], ["Si", 0.8333, 0.8333, 0.4848], ["Si", 0.6667, 1.0, 0.4848], ["Si", 0.8333, 0.3333, 0.4848], ["Si", 0.0, 0.6667, 0.4848], ["Si", 0.0, 0.1667, 0.4848], ["C", 0.1667, 0.6667, 0.4711], ["C", 0.3333, 0.0, 0.4711], ["C", 0.1667, 0.1667, 0.4711], ["C", 0.3333, 0.5, 0.4711], ["C", 0.5, 0.8333, 0.4711], ["C", 0.5, 0.3333, 0.4711], ["C", 0.6667, 0.6667, 0.4711], ["C", 0.8333, 0.0, 0.4711], ["C", 0.6667, 0.1667, 0.4711], ["C", 0.8333, 0.5, 0.4711], ["C", 0.0, 0.8333, 0.4711], ["C", 0.0, 0.3333, 0.4711], ["Si", 0.1667, 0.6667, 0.4302], ["Si", 0.3333, 0.0, 0.4302], ["Si", 0.1667, 0.1667, 0.4302], ["Si", 0.3333, 0.5, 0.4302], ["Si", 0.5, 0.8333, 0.4302], ["Si", 0.5, 0.3333, 0.4302], ["Si", 0.6667, 0.6667, 0.4302], ["Si", 0.8333, 0.0, 0.4302], ["Si", 0.6667, 0.1667, 0.4302], ["Si", 0.8333, 0.5, 0.4302], ["Si", 0.0, 0.8333, 0.4302], ["Si", 0.0, 0.3333, 0.4302], ["C", 1.0, 0.5, 0.4167], ["C", 0.1667, 0.8333, 0.4167], ["C", 0.0, 0.0, 0.4167], ["C", 0.1667, 0.3333, 0.4167], ["C", 0.3333, 0.6667, 0.4167], ["C", 0.3333, 0.1667, 0.4167], ["C", 0.5, 0.5, 0.4167], ["C", 0.6667, 0.8333, 0.4167], ["C", 0.5, 1.0, 0.4167], ["C", 0.6667, 0.3333, 0.4167], ["C", 0.8333, 0.6667, 0.4167], ["C", 0.8333, 0.1667, 0.4167], ["Si", 1.0, 0.5, 0.3757], ["Si", 0.1667, 0.8333, 0.3757], ["Si", 0.0, 0.0, 0.3757], ["Si", 0.1667, 0.3333, 0.3757], ["Si", 0.3333, 0.6667, 0.3757], ["Si", 0.3333, 0.1667, 0.3757], ["Si", 0.5, 0.5, 0.3757], ["Si", 0.6667, 0.8333, 0.3757], ["Si", 0.5, 1.0, 0.3757], ["Si", 0.6667, 0.3333, 0.3757], ["Si", 0.8333, 0.6667, 0.3757], ["Si", 0.8333, 0.1667, 0.3757], ["C", 0.1667, 0.6667, 0.362], ["C", 0.3333, 0.0, 0.362], ["C", 0.1667, 0.1667, 0.362], ["C", 0.3333, 0.5, 0.362], ["C", 0.5, 0.8333, 0.362], ["C", 0.5, 0.3333, 0.362], ["C", 0.6667, 0.6667, 0.362], ["C", 0.8333, 0.0, 0.362], ["C", 0.6667, 0.1667, 0.362], ["C", 0.8333, 0.5, 0.362], ["C", 0.0, 0.8333, 0.362], ["C", 0.0, 0.3333, 0.362], ["H", 0.1667, 0.6667, 0.3388], ["H", 0.3333, 0.0, 0.3388], ["H", 0.1667, 0.1667, 0.3388], ["H", 0.3333, 0.5, 0.3388], ["H", 0.5, 0.8333, 0.3388], ["H", 0.5, 0.3333, 0.3388], ["H", 0.6667, 0.6667, 0.3388], ["H", 0.8333, 0.0, 0.3388], ["H", 0.6667, 0.1667, 0.3388], ["H", 0.8333, 0.5, 0.3388], ["H", 0.0, 0.8333, 0.3388], ["H", 0.0, 0.3333, 0.3388], ["Si", 0.9997, 0.5038, 0.9978], ["Si", 0.1644, 0.8355, 0.0], ["Si", 0.0067, 0.0174, 0.9978], ["Si", 0.1696, 0.3392, 0.0012], ["Si", 0.3364, 0.6722, 0.0017], ["Si", 0.3356, 0.171, 0.0], ["Si", 0.4956, 0.5013, 0.0019], ["Si", 0.6697, 0.8405, 0.9991], ["Si", 0.5, 0.004, 0.0003], ["Si", 0.665, 0.3437, 0.9995], ["Si", 0.8348, 0.6714, 0.9998], ["Si", 0.8284, 0.1712, 0.0003], ["C", 0.1664, 0.6694, 0.013], ["C", 0.3321, 0.0018, 0.0128], ["C", 0.1708, 0.173, 0.014], ["C", 0.3334, 0.5049, 0.0154], ["C", 0.5021, 0.8384, 0.0141], ["C", 0.4983, 0.337, 0.0144], ["C", 0.6666, 0.6697, 0.0124], ["C", 0.8367, 0.0069, 0.0131], ["C", 0.6636, 0.1738, 0.0138], ["C", 0.8361, 0.5057, 0.0133], ["C", 0.9999, 0.8427, 0.012], ["C", 0.9994, 0.3372, 0.0126], ["Si", 0.166, 0.6665, 0.0543], ["Si", 0.333, 1.0, 0.0543], ["Si", 0.1671, 0.1673, 0.0546], ["Si", 0.3332, 0.5004, 0.0554], ["Si", 0.5006, 0.8343, 0.0546], ["Si", 0.4995, 0.3335, 0.0549], ["Si", 0.6668, 0.6672, 0.0542], ["Si", 0.8344, 0.0012, 0.0541], ["Si", 0.666, 0.1681, 0.0544], ["Si", 0.8341, 0.5006, 0.0542], ["Si", 0.9997, 0.8355, 0.0539], ["Si", 0.9994, 0.3341, 0.0541], ["C", 0.1667, 0.5, 0.0681], ["C", 0.3333, 0.8333, 0.0681], ["C", 0.1667, 1.0, 0.0681], ["C", 0.3333, 0.3333, 0.0681], ["C", 0.5, 0.6667, 0.0681], ["C", 0.5, 0.1667, 0.0681], ["C", 0.6667, 0.5, 0.0681], ["C", 0.8333, 0.8333, 0.0681], ["C", 0.6667, 1.0, 0.0681], ["C", 0.8333, 0.3333, 0.0681], ["C", 0.0, 0.6667, 0.0681], ["C", 0.0, 0.1667, 0.0681], ["Si", 0.1667, 0.5, 0.1091], ["Si", 0.3333, 0.8333, 0.1091], ["Si", 0.1667, 1.0, 0.1091], ["Si", 0.3333, 0.3333, 0.1091], ["Si", 0.5, 0.6667, 0.1091], ["Si", 0.5, 0.1667, 0.1091], ["Si", 0.6667, 0.5, 0.1091], ["Si", 0.8333, 0.8333, 0.1091], ["Si", 0.6667, 1.0, 0.1091], ["Si", 0.8333, 0.3333, 0.1091], ["Si", 0.0, 0.6667, 0.1091], ["Si", 0.0, 0.1667, 0.1091], ["C", 0.1667, 0.6667, 0.1228], ["C", 0.3333, 0.0, 0.1228], ["C", 0.1667, 0.1667, 0.1228], ["C", 0.3333, 0.5, 0.1228], ["C", 0.5, 0.8333, 0.1228], ["C", 0.5, 0.3333, 0.1228], ["C", 0.6667, 0.6667, 0.1228], ["C", 0.8333, 0.0, 0.1228], ["C", 0.6667, 0.1667, 0.1228], ["C", 0.8333, 0.5, 0.1228], ["C", 0.0, 0.8333, 0.1228], ["C", 0.0, 0.3333, 0.1228], ["Si", 0.1667, 0.6667, 0.1637], ["Si", 0.3333, 0.0, 0.1637], ["Si", 0.1667, 0.1667, 0.1637], ["Si", 0.3333, 0.5, 0.1637], ["Si", 0.5, 0.8333, 0.1637], ["Si", 0.5, 0.3333, 0.1637], ["Si", 0.6667, 0.6667, 0.1637], ["Si", 0.8333, 0.0, 0.1637], ["Si", 0.6667, 0.1667, 0.1637], ["Si", 0.8333, 0.5, 0.1637], ["Si", 0.0, 0.8333, 0.1637], ["Si", 0.0, 0.3333, 0.1637], ["C", 1.0, 0.5, 0.1772], ["C", 0.1667, 0.8333, 0.1772], ["C", 0.0, 0.0, 0.1772], ["C", 0.1667, 0.3333, 0.1772], ["C", 0.3333, 0.6667, 0.1772], ["C", 0.3333, 0.1667, 0.1772], ["C", 0.5, 0.5, 0.1772], ["C", 0.6667, 0.8333, 0.1772], ["C", 0.5, 1.0, 0.1772], ["C", 0.6667, 0.3333, 0.1772], ["C", 0.8333, 0.6667, 0.1772], ["C", 0.8333, 0.1667, 0.1772], ["Si", 1.0, 0.5, 0.2183], ["Si", 0.1667, 0.8333, 0.2183], ["Si", 0.0, 0.0, 0.2183], ["Si", 0.1667, 0.3333, 0.2183], ["Si", 0.3333, 0.6667, 0.2183], ["Si", 0.3333, 0.1667, 0.2183], ["Si", 0.5, 0.5, 0.2183], ["Si", 0.6667, 0.8333, 0.2183], ["Si", 0.5, 1.0, 0.2183], ["Si", 0.6667, 0.3333, 0.2183], ["Si", 0.8333, 0.6667, 0.2183], ["Si", 0.8333, 0.1667, 0.2183], ["C", 0.1667, 0.6667, 0.2319], ["C", 0.3333, 0.0, 0.2319], ["C", 0.1667, 0.1667, 0.2319], ["C", 0.3333, 0.5, 0.2319], ["C", 0.5, 0.8333, 0.2319], ["C", 0.5, 0.3333, 0.2319], ["C", 0.6667, 0.6667, 0.2319], ["C", 0.8333, 0.0, 0.2319], ["C", 0.6667, 0.1667, 0.2319], ["C", 0.8333, 0.5, 0.2319], ["C", 0.0, 0.8333, 0.2319], ["C", 0.0, 0.3333, 0.2319], ["H", 0.1667, 0.6667, 0.2551], ["H", 0.3333, 0.0, 0.2551], ["H", 0.1667, 0.1667, 0.2551], ["H", 0.3333, 0.5, 0.2551], ["H", 0.5, 0.8333, 0.2551], ["H", 0.5, 0.3333, 0.2551], ["H", 0.6667, 0.6667, 0.2551], ["H", 0.8333, 0.0, 0.2551], ["H", 0.6667, 0.1667, 0.2551], ["H", 0.8333, 0.5, 0.2551], ["H", 0.0, 0.8333, 0.2551], ["H", 0.0, 0.3333, 0.2551], ["O", 0.8197, 0.1514, 0.6304], ["N", 0.6893, 0.2771, 0.7346], ["O", 0.7133, 0.3531, 0.7972], ["O", 0.1584, 0.5223, 0.6786], ["O", 0.8388, 0.6668, 0.9635], ["N", 0.1894, 0.3558, 0.9641], ["Ti", 0.0084, 0.1348, 0.6529], ["Ti", 0.6545, 0.5196, 0.9386], ["O", 0.8421, 0.9805, 0.6717], ["Ti", 0.8219, 0.501, 0.6531], ["O", 0.6475, 0.4455, 0.6711], ["N", 0.6774, 0.8665, 0.9629], ["Si", 0.6518, 0.0059, 0.9496], ["O", 0.5367, 0.7308, 0.685], ["N", 0.9924, 0.5068, 0.9589], ["N", 0.3384, 0.2684, 0.7267], ["O", 0.7312, 0.7555, 0.8746], ["Si", 0.3331, 0.5143, 0.9514], ["O", 0.4147, 0.9882, 0.7305], ["Ti", 0.4804, 0.1999, 0.7342], ["O", 0.3569, 0.1957, 0.6305], ["O", 0.7195, 0.4318, 0.852], ["O", 0.0843, 0.9317, 0.8699], ["Si", 0.1163, 0.2091, 0.9406], ["O", 0.402, 0.1302, 0.7706], ["Ti", 0.6916, 0.9238, 0.6932], ["O", 0.974, 0.5062, 0.8798], ["O", 0.1764, 0.988, 0.7076], ["O", 0.6237, 0.7858, 0.6291], ["O", 0.9105, 0.8953, 0.9171], ["Si", 0.0186, 0.6717, 0.7478], ["O", 0.0358, 0.066, 0.9626], ["O", 0.8474, 0.8914, 0.7885], ["O", 0.1325, 0.8195, 0.7655], ["O", 0.0062, 0.236, 0.9206], ["O", 0.2039, 0.6343, 0.8401], ["N", 0.2537, 0.2508, 0.9147], ["O", 0.1227, 0.6496, 0.7251], ["O", 0.5947, 0.5583, 0.7216], ["O", 0.7479, 0.8438, 0.7321], ["Ti", 0.9172, 0.7971, 0.8887], ["Si", 0.1252, 0.507, 0.7127], ["O", 0.7711, 0.286, 0.9102], ["O", 0.6555, 0.3742, 0.9651], ["O", 0.6861, 0.3061, 0.6292], ["Ti", 0.904, 0.3131, 0.9373], ["O", 0.8148, 0.6303, 0.6283], ["Si", 0.5808, 0.6814, 0.8553], ["O", 0.9727, 0.6222, 0.6749], ["O", 0.4545, 0.5204, 0.8669], ["O", 0.1342, 0.3924, 0.8643], ["O", 0.3885, 0.4399, 0.6763], ["O", 0.326, 0.6517, 0.6303], ["Si", 0.2114, 0.9137, 0.8862], ["Ti", 0.3297, 0.9748, 0.6934], ["O", 0.127, 0.2953, 0.6297], ["Ti", 0.464, 0.3313, 0.6597], ["Ti", 0.8656, 0.0231, 0.7572], ["O", 0.3274, 0.0369, 0.9075], ["Si", 0.7643, 0.722, 0.8], ["O", 0.8539, 0.6439, 0.8138], ["O", 0.9644, 0.3655, 0.72], ["O", 0.0963, 0.7713, 0.9056], ["O", 0.117, 0.1803, 0.6863], ["O", 0.99, 0.5024, 0.629], ["O", 0.8897, 0.6921, 0.7333], ["Si", 0.81, 0.4748, 0.8215], ["O", 0.2907, 0.8147, 0.6762], ["Ti", 0.3646, 0.8056, 0.8372], ["O", 0.3439, 0.1719, 0.9646], ["Ti", 0.3984, 0.4602, 0.7161], ["O", 0.6856, 0.6298, 0.7714], ["N", 0.8005, 0.1671, 0.9634], ["O", 0.5098, 0.0028, 0.9647], ["O", 0.1595, 0.804, 0.6289], ["O", 0.8291, 0.5968, 0.9116], ["Si", 0.6777, 0.1481, 0.6486], ["O", 0.4987, 0.4934, 0.629], ["O", 0.5679, 0.3654, 0.9115], ["O", 0.142, 0.8152, 0.9646], ["O", 0.4745, 0.4969, 0.9652], ["O", 0.7825, 0.2786, 0.6755], ["Ti", 0.4777, 0.6431, 0.6508], ["O", 0.4502, 0.1719, 0.6863], ["Ti", 0.815, 0.3298, 0.7682], ["Ti", 0.3277, 0.9372, 0.7688], ["O", 0.9471, 0.4456, 0.8264], ["O", 0.3903, 0.8764, 0.7992], ["O", 0.9489, 0.5247, 0.7671], ["O", 0.6137, 0.0224, 0.6752], ["O", 0.3132, 0.9015, 0.8618], ["Ti", 0.2848, 0.411, 0.8872], ["O", 0.5986, 0.6334, 0.9229], ["O", 0.5313, 0.036, 0.6285], ["O", 0.0434, 0.0925, 0.7416], ["O", 0.3112, 0.5305, 0.9172], ["N", 0.6536, 0.969, 0.9144], ["Ti", 0.0066, 0.6753, 0.9423], ["O", 0.782, 0.0899, 0.7199], ["O", 0.5065, 0.783, 0.8536], ["O", 0.2546, 0.4943, 0.7288], ["O", 0.6334, 0.68, 0.8226], ["Si", 0.1652, 0.1322, 0.716], ["Ti", 0.7064, 0.8395, 0.9223], ["Ti", 0.778, 0.4296, 0.8889], ["O", 0.0149, 0.005, 0.6293], ["Si", 0.0643, 0.4901, 0.8529], ["O", 0.3423, 0.6558, 0.9663], ["Ti", 0.1408, 0.6605, 0.6559], ["Si", 0.7338, 0.6838, 0.7385], ["O", 0.8503, 0.1731, 0.7733], ["Ti", 0.3946, 0.2053, 0.9264], ["Si", 0.7977, 0.2473, 0.7102]]}, "definitions": "The barrier for holes is the channel's valence edge less the insulator's, and that for electrons is the insulator's conduction edge less the channel's. By our own rule, the glass's valence edge passes over one filled level for every 20 anions, which in oxides usually puts it 0.2 to 0.7 eV under the highest, and with nitrogen can put it further. Its conduction edge passes over up to as many empty levels that are spread over fewer than ten atoms.", "run_times": ["r²SCAN and HSE06 on the channel's crystal (8 atoms): 8 s on 16 vCPUs (Intel Xeon).", "melt, quench and vibrations of the glass with PET-MAD, 6 runs (110 atoms): 905 to 2,408 s each on 4 vCPUs (AMD EPYC, Intel Xeon).", "r²SCAN relaxation of the glass in the DFT code, 6 runs (110 atoms): 207 to 624 s each on 16 vCPUs (AMD EPYC, Intel Xeon).", "levels of the glass in the DFT code, once with HSE06 and twice with dielectric-dependent PBE0, 6 runs (110 atoms): 294 to 1,551 s each on 16 vCPUs (AMD EPYC, Intel Xeon).", "melt and quench of the insulator on the channel with PET-MAD, 10 runs (281 atoms): 583 to 1,686 s each on 16 vCPUs (AMD EPYC, Intel Xeon).", "r²SCAN relaxation of the stack in the DFT code, 10 runs (377 atoms): 145 to 398 s each on 16 vCPUs (AMD EPYC, Intel Xeon)."]}